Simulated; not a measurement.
{"formula": "Sm3TaO7", "space_group": "Cmcm", "property": "refractive index and optical absorption", "method": {"name": "r²SCAN by independent particles, moved to HSE06's gap, without excitons, local fields, phonons or spin–orbit coupling", "program": "our DFT code"}, "notes": ["The 4f electrons of Sm are held in the core, so every transition from or to them is missing, and the real crystal can absorb light below these onsets.", "The onsets share the error of HSE06's gap. In our tests on 35 oxides of early transition metals to which it gave over 4 eV, HSE06's gap was always wider than the measured one, mostly an edge of absorption, by 1.0 eV on average.", "The remaining notes are on the crystal's structure and ground state.", "A measured crystal that otherwise matches it is reported with a distortion to a lower symmetry, which the calculated one lacks.", "Sm is calculated as trivalent, with its 4f electrons held in the core, so their moment and levels are left out. Its PAW file is pslibrary's, regenerated with an added f projector that was set by agreement with VASP.", "Sm's empty 4f level may really lie below the conduction band, and narrow the gap.", "The gap in r²SCAN is usually too narrow, unless a real 4f level lies inside it.", "With spin–orbit coupling a gap in r²SCAN is usually too narrow, so it needn't be nearer the real one than the gap without.", "The ground state's values with spin–orbit coupling are our DFT code's without it, plus the changes that VASP finds in r²SCAN, since our DFT code can't add it with our PAW files that hold 4f electrons in the core."], "caution": "Some of these results are doubtful; see the notes after them.", "values": {"refractive_index_at_long_wavelengths": 2.02, "electronic_permittivity": 4.08, "refractive_index_at_589_nm": 2.06, "refractive_index_at_589_nm_by_polarisation": {"along a": 2.08, "along b": 2.07, "along c": 2.03}, "birefringence_at_long_wavelengths": 0.046, "birefringence_at_589_nm": 0.052, "abbe_number": 39, "onset_of_direct_absorption_at_1_per_μm_eV": 5.45, "onset_above_band_gap_eV": 0.34, "onset_of_direct_absorption_at_10_per_μm_eV": 5.89, "direct_absorption_at_589_nm_per_μm": 0, "efficiency_of_an_ideal_solar_cell_0.5_μm_thick_by_direct_absorption_percent": 0.0}, "structure": {"cell": {"a": 7.55, "b": 10.714, "c": 7.607}, "sites": [["Sm", "4a", 0, 0, 0], ["Sm", "8g", 0.2325, 0.2681, 0.25], ["Ta", "4b", 0, 0.5, 0], ["O", "4c", 0, 0.1355, 0.25], ["O", "4c", 0, 0.4393, 0.25], ["O", "4c", 0, 0.8705, 0.25], ["O", "16h", 0.1932, 0.3771, 0.5305]], "relaxed_in": "r²SCAN", "starting_structure": "a calculated one from the Materials Project"}, "ground_state": {"method": "r²SCAN", "program": "our DFT code", "energy_above_hull_meV_per_atom": 0, "magnetic_order_without_4f_moments": "none"}, "notes_on_the_results": {"notes": ["Every transition is moved up by 1.09 eV, which makes the least direct gap 5.37 eV, as in HSE06. The band gap in HSE06 is 5.11 eV, and without phonons nothing is absorbed between the two.", "The transition across r²SCAN's least direct gap, at Γ, is weak: its Kane energy 2|p|²/m is 0.32 eV, as a mean over polarisations (0.00 along a, 0.00 along b and 0.97 along c). That is summed over the 2 transitions within about 0.03 eV of the lowest. The first transition at that point whose mean Kane energy is 1 eV or more lies 0.61 eV higher.", "Some polarisation reaches 1 per μm at 5.40 eV, and at 5.56 eV all of them do, a spread of 0.16 eV. By axis, it is first reached at 5.51 eV along a, 5.56 eV along b and 5.40 eV along c.", "Up to 12 eV, the mean ε₂, smoothed, has peaks of 5.0 at 7.0 eV, 5.6 at 9.5 eV and 5.5 at 10.3 eV.", "Spin–orbit coupling, which is left out, narrows the least direct gap by an estimated 0.16 eV, and may move the onsets by as much.", "The remaining notes are on the crystal's structure and ground state.", "The ground state's band edges weren't searched for again with spin–orbit coupling, so its gap with that may be too wide."], "on_the_method": {"known_error": "We have no test with 4f electrons held in the core, and in our tests on 54 other crystals with direct gaps over 1.2 eV, it missed the refractive index measured below the gap by 3% on average."}}, "run_times": {"this_property": ["Our DFT code, HSE06 single point with band energies (22 atoms, 3×3×3 k-mesh, bands at 6 k-points): 3.1 min on 16 vCPUs (AMD EPYC).", "Our DFT code, r²SCAN single point with independent-particle optics, 2 runs (22 atoms, 60 k-points): 29 s (1 k-point for the optics, 79 empty bands) and 14 min (106 empty bands) on 4 vCPUs (AMD EPYC).", "Together these used 1.8 vCPU-hours."]}}